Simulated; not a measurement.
{"formula": "La3VO5(OH)3", "space_group": "P2_1/m", "property": "relaxed structure and formation energy", "method": {"name": "r²SCAN+U (U = 1 eV on V)", "program": "dft", "known_error": "On oxides and halides with a U in our tests, it missed measured formation enthalpies by 0.03 eV per atom and volumes by 1% on average. Its competing phases and elements may have used one too. Put on one zero, their energies agreed within 0.13 meV per atom in nine of ten, but about one magnetic run in fifty ended in another state."}, "notes": ["A learned potential took the relaxation's first steps, and DFT finished it. No distortion of lower symmetry was looked for, except any that an order of spins or orbitals brings, so the crystal may be unstable against one.", "The hull is built from a list of measured and predicted phases of these elements, in the same method. Most of those were relaxed by a learned potential and then loosely by DFT, which in a few left the potential's cell as it was.", "The energies of the metals with a U, and of O₂, F₂ and Cl₂, each have a shift that is fitted to measured formation enthalpies.", "The formation energy leaves out zero-point energy, which matters with so much hydrogen.", "A label such as La1 counts that element's sites, in the structure's order.", "Our list of phases has no other structure of this formula, so none was compared.", "In our tests on six oxides and oxyhalides of Ti or V with one d electron, the gap in r²SCAN with a U was 0.1 to 0.7 eV too narrow in three, but about 0.8 too wide in the three whose measured gaps are only 0.1 to 0.2 eV.", "r²SCAN+U can choose the wrong magnetic order, or give one to a crystal that really has none.", "A U can give moments to a compound with one d electron that really has none, as it does the metal SrVO₃, and VO₂, whose ions really pair."], "caution": "Some of these results are doubtful; see the notes after them.", "values": {"formation_energy_eV_per_atom": -2.835, "energy_above_hull_meV_per_atom": 0, "band_gap_eV": 1.86, "gap_is_direct": false, "least_direct_gap_eV": 1.88, "density_g_per_cm3": 5.27, "volume_Å3_per_atom": 12.56, "magnetic_order": "ferromagnetic", "kind_of_order_is_decided_in_this_method": false, "net_moment_μB_per_formula_unit": 1.0, "dimensions_of_bonding": 3, "is_polar": false, "nearest_neighbours_Å": {"O–H": 0.96, "V–O": 1.7, "La–O": 2.38}, "neighbours": {"La1": "8 O at 2.47 to 2.66 Å", "La2": "7 O at 2.38 to 2.62 Å [1 more O at 3.20 Å]", "V": "5 O (1 at 1.70, 2 at 1.93 and 2 at 1.95 Å) [VO₅ square pyramid]", "O1 and O4": "1 H at 0.96 to 0.97 Å and 3 La at 2.47 to 2.62 Å", "O2": "1 V at 1.70 Å and 1 La at 2.66 Å", "O3 and O5": "1 V at 1.93 to 1.95 Å and 3 La at 2.38 to 2.48 Å", "H1": "1 O at 0.97 Å, facing 1 O at 2.09 Å (O–H···O 159°)", "H2": "1 O at 0.96 Å, facing 1 O at 2.37 Å (O–H···O 119°)"}, "shortest_distances_of_other_pairs_Å": {"La–V": 3.45, "La–La": 3.81}, "lowest_mixture_of_other_formulas": [{"formula": "LaO(OH)", "space_group": "P2_1/m", "share_of_atoms": 0.4, "formation_energy_eV_per_atom": -2.852, "structure_is_from": "the Materials Project"}, {"formula": "La(OH)3", "space_group": "P6_3/m", "share_of_atoms": 0.233, "formation_energy_eV_per_atom": -2.149, "structure_is_from": "the Materials Project"}, {"formula": "LaVO4", "space_group": "I4_1/amd", "share_of_atoms": 0.2, "formation_energy_eV_per_atom": -3.215, "structure_is_from": "the Materials Project"}, {"formula": "LaVO3", "space_group": "Pnma", "share_of_atoms": 0.167, "formation_energy_eV_per_atom": -3.264}], "energy_above_that_mixture_meV_per_atom": -5}, "structure": {"cell": {"a": 5.689, "b": 10.685, "c": 6.405, "beta": 104.53}, "sites": [["La", "2e", 0.2235, 0.25, 0.1993], ["La", "4f", 0.3114, 0.0435, 0.6984], ["V", "2e", 0.8092, 0.25, 0.5284], ["O", "2e", 0.4624, 0.25, 0.9118], ["O", "2e", 0.9457, 0.25, 0.7975], ["O", "4f", 0.0112, 0.628, 0.5962], ["O", "4f", 0.2651, 0.021, 0.0692], ["O", "4f", 0.4565, 0.6325, 0.5397], ["H", "2e", 0.6329, 0.25, 0.9133], ["H", "4f", 0.155, 0.5412, 0.0989]], "relaxed_in": "r²SCAN+U (U = 1 eV on V)", "before_relaxation": {"source": "a calculated one from the Materials Project", "space_group": "P2_1/m", "cell": {"a": 5.745, "b": 10.798, "c": 6.409, "beta": 104.42}, "sites": [["La", "2e", 0.2247, 0.25, 0.1986], ["La", "4f", 0.3119, 0.0423, 0.6971], ["V", "2e", 0.8083, 0.25, 0.5301], ["O", "2e", 0.4533, 0.25, 0.9038], ["O", "2e", 0.9363, 0.25, 0.8071], ["O", "4f", 0.0088, 0.6276, 0.5938], ["O", "4f", 0.2663, 0.0227, 0.0676], ["O", "4f", 0.4585, 0.632, 0.5415], ["H", "2e", 0.6248, 0.25, 0.9061], ["H", "4f", 0.1563, 0.5396, 0.098]]}}, "notes_on_the_results": {"notes": ["The lowest orders that were compared lie within 1 meV per magnetic atom of each other, so in this method the crystal would order only below about 10 K, if at all, unless other pairs of spins couple more strongly.", "Through its 8 O, La1 shares edges with 6 La and 2 V, and corners with 2 La and 1 V. Through its 7 O, La2 shares edges with 6 La and 1 V, and corners with 2 La and 2 V. Through its 5 O, V shares edges with 4 La, and corners with 5 La.", "The formation energy is relative to double hcp La, V's fitted energy, O₂'s fitted energy and H₂ molecules.", "The LaVO₄ in the mixture lies 10 meV per atom below a measured form, which is in space group P2_1/c (COD 2300278).", "The relaxed crystal is itself among the listed phases, one from the Materials Project, and the Materials Project or the COD lists a sample in its space group.", "The magnetic order is undecided, since the lowest states are too close to rank with confidence.", "The gap depends on the order: in r²SCAN+U and on the same k-points, another state, with opposed spins and no net moment, has a gap that is 0.05 eV wider.", "Occupations of the d shells' natural orbitals, out of 1 for each spin, with U = 1 eV on V: V, majority 0.99, 0.33, 0.29, 0.27, 0.26 and minority 0.28 × 2, 0.22 × 2, 0.11.", "The electrons with a U may settle in several states, and this is the lowest that a search found in this cell.", "The band gap is indirect, from the zone-boundary point k = (0.5, 0, −0.5) to the zone-boundary point k = (0.5, 0, 0). Both edges of the gap belong to the majority spin. The least direct gap within one spin lies at a point near k = (0.44, 0, −0.02). Here k is in the reciprocal axes of the conventional cell."]}, "run_times": {"relaxation_and_ground_state": ["The learned potential PET-OMat, first guess at the structure, which DFT may not use (30 atoms): 11 s on 4 vCPUs (AMD EPYC).", "r²SCAN+U single point, 15 runs (spin-polarised): from 13 s (60 atoms, 9 k-points, light settings) to 58 s (30 atoms, 120 k-points) on 16 vCPUs, summing to 4.9 min.", "r²SCAN+U single point, 9 runs (30 atoms, light settings): from 13 s (20 k-points) to 38 s (20 k-points, spin-polarised) on 4 vCPUs (AMD EPYC), summing to 3.8 min.", "r²SCAN+U search for the lowest filling of the orbitals, 2 runs (30 atoms, 8 k-points, spin-polarised, light settings): 24 to 76 s each on 4 vCPUs (AMD EPYC).", "r²SCAN+U relaxation (30 atoms, 36 k-points, spin-polarised, 7 steps): 32 s on 16 vCPUs (AMD EPYC).", "r²SCAN+U single point with band energies, 3 runs (30 atoms, 120 k-points, spin-polarised): from 41 s (bands at 11 k-points) to 55 s (bands at 86 k-points) on 16 vCPUs (AMD EPYC), summing to 2.3 min.", "Together these used 2.4 vCPU-hours."]}}